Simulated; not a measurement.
{"formula": "TaRh5In4", "space_group": "P4/mmm", "property": "optical response and colour of a metal", "method": {"name": "r²SCAN", "program": "dft", "known_error": "In our tests on 21 metals, its reflectance near 633 nm missed the measured one by 4 percentage points in the median, but by 19 to 28 in copper, TiN and AuAl₂, and in an earlier test by 38 in VN."}, "notes": ["The spectrum is that of independent particles, without local fields or spin–orbit coupling. The free electrons' damping isn't calculated, but taken as 0.1 eV. The transitions between bands are smeared by 0.1 eV, and their lifetimes, which would smooth peaks and dips, are left out.", "A reflectance is a flat surface's at normal incidence, and the colour is that of its mirror reflection in daylight. They and ε are means over polarisations. The film is free-standing and has that mean ε, and the sunlight is AM1.5G. The sphere is far smaller than the wavelength, and a value for a range is a mean over photon energy.", "The lowest plasmon is taken as the first energy at which ε₁ rises through zero with an ε₂ under 2, or under 5 if that zero is sharp. The strongest peak of energy loss can lie far higher. Over 8 eV ε₁ often grazes zero, so the plasmon can be many eV wide, and another zero could have counted. Its energy hasn't been tested against measurement."], "structure": {"cell": {"a": 3.061, "c": 17.462}, "sites": [["Ta", "1a", 0, 0, 0], ["Rh", "1d", 0.5, 0.5, 0.5], ["Rh", "2h", 0.5, 0.5, 0.0952], ["Rh", "2h", 0.5, 0.5, 0.3016], ["In", "2g", 0, 0, 0.2019], ["In", "2g", 0, 0, 0.401]], "relaxed_in": "r²SCAN", "starting_structure": "a calculated one from the Alexandria database"}, "values": {"unscreened_plasma_energy_of_free_electrons_eV": 4.49, "least_unscreened_plasma_energy_over_polarisations_eV": 4.13, "polarisation_of_plasmon_and_onset": "along c", "lowest_plasmon_eV": 12.35, "interband_onset_eV": null, "reflectance_percent": {"450 nm": 45, "550 nm": 49, "633 nm": 50, "650 nm": 51}, "permittivity_at_633_nm": {"ε1": 2.1, "ε2": 16}, "interband_ε2": {"0.5 eV": 71, "0.75 eV": 37, "1 eV": 23, "1.25 eV": 19, "1.5 eV": 18, "2 eV": 16, "3 eV": 12, "5 eV": 9.3}, "colour_CIELAB": {"L*": 76, "a*": -1, "b*": 4, "C*": 4}, "sunlight_absorbed_by_an_opaque_piece_percent": 43, "daylight_through_a_10_nm_film_percent": 27, "width_of_hyperbolic_range_eV": 0.0, "absorption_of_a_small_sphere_in_water_um2_per_um3": {"400 to 700 nm": 17, "700 to 1350 nm": 5.6}, "mean_interband_ε2_from_800_to_2500_nm": 30}, "ground_state": {"method": "r²SCAN", "program": "dft", "energy_above_hull_meV_per_atom": 29, "magnetic_order": "none"}, "notes_on_the_results": {"notes": ["The free electrons' plasma energy is 4.49 eV (4.1 across c and 5.1 along c). The plasmon is given for light polarised along c, where the crystal conducts best. That polarisation's ε₁ first rises through zero at 2.66 eV, but with an ε₂ of 9.3 that is too damped to count as a plasmon. The lowest zero that is sharp, or has little loss, is the plasmon at 12.35 eV.", "Up to 8 eV, the mean ε₂ of the transitions between bands has a local peak of 11 at 5.4 eV. For light polarised along c, the ε₂ of the transitions between bands is already over 1 at 0.3 eV, the lowest energy that is looked at, so no onset is given. A clear window, in which it stays under 1 just above the plasmon, is looked for only where the plasmon lies under 5 eV.", "At 633 nm, by axis, ε is 5.3 + 19i across c and −4.3 + 10i along c. Depending on the polarisation, it reflects 49% across c and 53% along c, a contrast of 4 points.", "The absorption of a small sphere of it in water has no strong, clear peak between 0.5 and 5 eV, but rises to 36 μm² per μm³ by 5 eV. The sphere's plasmon needs ε₁ near −3.5 and a small ε₂.", "From 0.88 eV to 2.66 eV, ε₁ is negative for one polarisation and positive for another, and that is the widest of several such stretches. But to count as hyperbolic it has to be larger in size than ε₂ in both, and no such range is 0.05 eV wide. Within that stretch it comes nearest at 1.96 eV, where ε is 5.3 + 19i across c and −4.2 + 10i along c."]}, "run_times": {"this_property": ["r²SCAN single point with independent-particle optics (10 atoms, 392 k-points, 158 bands, k·p interpolation between the k-points): 3.7 min on 4 vCPUs (Intel Xeon)."]}}